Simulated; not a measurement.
{"formula": "C24H20FeN10O2", "space_group": "P-1", "property": "refractive index and optical absorption", "method": {"name": "r²SCAN+rVV10 by independent particles, moved to HSE06's gap, without excitons, local fields, phonons or spin–orbit coupling", "program": "dft", "known_error": "We have no test on magnets, and in our tests on 54 other crystals with direct gaps over 1.2 eV, it missed the refractive index measured below the gap by 3% on average."}, "notes": ["The onsets share the error of HSE06's gap. In our tests on 44 magnetic insulators of 3d metals, HSE06 missed the measured gap, mostly an edge of absorption, by 0.7 eV on average, and was usually too wide.", "The remaining notes are on the crystal's structure and ground state.", "Without a U, the gap in r²SCAN+rVV10 of a compound with moments on an open d shell can be several times too narrow.", "r²SCAN+rVV10 can choose the wrong magnetic order, or give one to a crystal that really has none."], "caution": "Some of these results are doubtful; see the notes after them.", "values": {"refractive_index_at_long_wavelengths": 1.87, "electronic_permittivity": 3.56, "refractive_index_at_589_nm": 1.82, "refractive_index_at_589_nm_by_polarisation": {"at 44° from c": 1.9, "at 44° from a": 1.53, "at 51° from b": 2.03}, "birefringence_at_long_wavelengths": 0.646, "birefringence_at_589_nm": 0.494, "abbe_number": null, "onset_of_direct_absorption_at_1_per_μm_eV": 1.91, "onset_above_band_gap_eV": 0.0, "onset_of_direct_absorption_at_10_per_μm_eV": 1.93, "direct_absorption_at_589_nm_per_μm": 26, "efficiency_of_an_ideal_solar_cell_0.5_μm_thick_by_direct_absorption_percent": 10.5}, "structure": {"cell": {"a": 7.884, "b": 8.523, "c": 9.549, "alpha": 101.79, "beta": 106.03, "gamma": 100.29}, "sites": [["Fe", "1a", 0, 0, 0], ["C", "2i", 0.0095, 0.5705, 0.5631], ["C", "2i", 0.06, 0.1744, 0.3365], ["C", "2i", 0.0725, 0.2995, 0.4594], ["C", "2i", 0.1102, 0.5824, 0.7127], ["C", "2i", 0.1159, 0.7128, 0.8283], ["C", "2i", 0.2726, 0.5505, 0.2018], ["C", "2i", 0.3274, 0.7727, 0.403], ["C", "2i", 0.3727, 0.1412, 0.792], ["C", "2i", 0.3716, 0.4683, 0.2923], ["C", "2i", 0.4278, 0.6995, 0.5017], ["C", "2i", 0.417, 0.0114, 0.1543], ["C", "2i", 0.4501, 0.5419, 0.4478], ["O", "2i", 0.0218, 0.1966, 0.9057], ["N", "2i", 0.0286, 0.8319, 0.807], ["N", "2i", 0.2488, 0.6998, 0.2551], ["N", "2i", 0.2846, 0.051, 0.0989], ["N", "2i", 0.3058, 0.2536, 0.7993], ["N", "2i", 0.4311, 0.0093, 0.7687], ["H", "2i", 0.0846, 0.7695, 0.1559], ["H", "2i", 0.1255, 0.223, 0.8682], ["H", "2i", 0.1269, 0.0755, 0.352], ["H", "2i", 0.1501, 0.2954, 0.571], ["H", "2i", 0.1828, 0.4907, 0.7415], ["H", "2i", 0.1917, 0.7219, 0.9445], ["H", "2i", 0.2072, 0.4922, 0.0816], ["H", "2i", 0.3073, 0.894, 0.445], ["H", "2i", 0.3812, 0.3469, 0.239], ["H", "2i", 0.4841, 0.7646, 0.62]], "relaxed_in": "r²SCAN+rVV10", "starting_structure": "a measured one from the Crystallography Open Database"}, "ground_state": {"method": "r²SCAN+rVV10", "program": "dft", "energy_above_hull_meV_per_atom": 235, "magnetic_order": "antiferromagnetic"}, "notes_on_the_results": {"notes": ["Every transition is moved up by 1.19 eV, which makes the least direct gap 1.91 eV, as in HSE06. That is also its band gap.", "The transition across r²SCAN+rVV10's least direct gap is weak: its Kane energy 2|p|²/m is 0.11 eV, as a mean over polarisations. No transition at that point up to 3.0 eV higher has a mean Kane energy of 1 eV. But absorption is strong just above that gap, so the transition across the least direct gap doesn't describe the edge.", "Some polarisation reaches 1 per μm at 1.91 eV, but from 2.22 to 3.23 eV none does, and only at 4.53 eV do they all. The first polarisation lies at 46° from c and the last at 38° from a, 90° apart. In between, the strongest absorption falls back to 0.00 per μm, at 2.58 eV.", "Up to 9 eV, the mean ε₂, smoothed, has peaks of 4.1 at 2.0 eV, 4.5 at 5.3 eV, 5.1 at 7.1 eV and 2.4 at 8.2 eV.", "Light of 589 nm lies above the direct gap, so the index there is the real part of a complex one, which we haven't tested and which can change fast with the wavelength. The mean index doesn't rise from 656 nm to 486, where it is 2.58 and 1.61, so it has no Abbe number.", "The mean indices, the absorption, its onsets and the efficiency are from n and k averaged over the three principal polarisations, whose permittivities are the eigenvalues of the complex tensor. The electronic permittivity is the mean of those eigenvalues in the static limit, and so needn't be the mean index squared. At 589 nm the three polarisations have indices of 1.52, 1.91 and 2.03, and coefficients 4πk/λ of 0.57, 76 and 0.24 per μm. The onsets that are given for single polarisations are for linear ones, which needn't be these. Where the polarisations differ much, a real film or powder can be far from their mean, depending on its grains' size and orientation. Strong transitions at lower photon energies push at least one polarisation's ε₁ near or below zero there. Local fields and those transitions' lifetimes would move and weaken that resonance, so the values at this wavelength are only rough.", "Sunlight (AM1.5G) offers 16.8 mA/cm² above the band gap of 1.91 eV, of which a film 500 nm thick on a mirror, with no reflection at its front, absorbs 7.2. With only the radiative loss of a perfect absorber with that gap, a film's efficiency would be 10.5%. That is as uncertain as the absorption near the edge.", "At photon energies where a polarisation has a negative ε₁ and an ε₂ under 0.05, it reflects light and hardly absorbs it, so its k counts as zero in the absorption, the onsets and the efficiency. That holds for a uniform film, and for these smeared lines, which have no far tails. Lines with tails could absorb much of that light, and so could a film of very fine grains, unless all three ε₁ are negative. Counting that k would raise the efficiency from 10.5 to 13.7%.", "The shift exceeds the gap that it corrects, so the strength of the absorption near the edge is uncertain. Where that absorption is strong, the index is uncertain too, even at long wavelengths. In a magnet one shift for all transitions is crude, and those within an ion's own shell, which colour many such crystals, are missing. Local fields would lower the index and the absorption most for light polarised perpendicular to its chains.", "The remaining notes are on the crystal's structure and ground state.", "Its volume ends 7% smaller than in the measured structure from which it began. The calculation leaves out thermal and zero-point expansion."]}, "run_times": {"this_property": ["HSE06 single point with band energies (114 atoms, 4 k-points, bands at 6 k-points, spin-polarised): 2.6 min on 32 vCPUs (AMD EPYC).", "r²SCAN+rVV10 single point with independent-particle optics, 2 runs (114 atoms, 48 k-points, spin-polarised): 24 min (1 k-point for the optics, 146 empty bands) and 2.6 h (289 empty bands) on 32 vCPUs.", "Together these used 97 vCPU-hours."]}}